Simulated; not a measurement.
{"formula": "CsSm(CO3)2", "space_group": "C2/c", "property": "point defect", "of": {"defect": "Mg on Sm's site"}, "method": {"name": "r²SCAN supercell at one k-point, searched from several starting structures in PBEsol, relaxed in VASP, given its energies by single points in our DFT code, corrected for its size, and set against HSE06's band edges", "program": "VASP 6.6.1 for the supercells' structures, with our DFT code for their energies, our DFT code for the band edges and the permittivity, and pydefect 0.10.1 for the correction", "known_error": "Twenty-four acceptors' levels were 0.26 eV from measured ones on average, and mostly too deep, and localised holes were up to 0.8 eV too deep; formation energies were 0.5 eV off for Schottky and Frenkel pairs, nearly all in halides, and a like calculation of neutral oxygen vacancies was 0.8 eV off. All those tests but the oxygen vacancies' had VASP's energies for the supercells, and not our DFT code's. The cells weren't relaxed again in our DFT code, which would usually change the energies only slightly. A capture's relaxation and emission peak are more sensitive to that."}, "notes": ["Charges from +1 to −1 were calculated, in a supercell of 80 atoms whose images lie 9.5 Å apart. There, at one mean-value k-point, away from Γ, VASP relaxed nine defect structures with PBEsol, and then, with r²SCAN, the best at each charge that the defect held. A relaxation stops, often at its first step in the second functional, once it is predicted to gain under 4 meV more in the first or 8 meV in the second, and that gain is counted. One that runs out of steps may have up to 50 meV left. The size correction (after Kumagai and Oba) uses a static permittivity of 7.7 to 8.0 by axis.", "Aligned by the mean electrostatic potential, HSE06's valence-band top lies 0.86 eV below r²SCAN's, and its conduction-band bottom 0.42 eV above r²SCAN's, whose gap is 4.76 eV with the supercell's settings. The 4f electrons of Sm are held in the core, so any band edge, level or trapping that they would bring is left out. Unless it is said below, a deep level stays put while those edges move, so its depth changes by that edge's shift.", "The remaining notes are on the crystal's structure and ground state.", "Sm is calculated as trivalent, with its 4f electrons held in the core, so their moment and levels are left out. Its PAW file is pslibrary's, regenerated with an added f projector that was set by agreement with VASP.", "Sm's empty 4f level may really lie below the conduction band, and narrow the gap.", "The gap in r²SCAN is usually too narrow, unless a real 4f level lies inside it."], "caution": "Some of these results are doubtful; see the notes after them.", "values": {"host_band_gap_eV": 6.05, "stable_charges": [0, -1], "further_charges_may_be_stable": true, "transition_levels": [{"charges": "0/-1", "above_valence_band_eV": 2.01, "below_conduction_band_eV": 4.04, "kind": "hole localised at the defect"}], "formation_energy_with_fermi_level_at_valence_band_top_eV": {"0": 1.32, "-1": 3.33}, "formation_energy_with_fermi_level_in_mid_gap_eV": 0.3, "growth_for_these_energies": {"favours_the_defect": "most", "chemical_potentials_from_elements_at_0_K_eV": {"Mg": -5.45, "Sm": -8.92}, "in_equilibrium_with": ["O₂ gas at 1000 K and 1 bar", "solid Cs₂C₂O₅ from our own calculations", "solid MgCO₃ from the Materials Project"]}, "unpaired_electrons_outside_4f_shells": {"0": 1, "-1": 0}, "capture_of_a_carrier": {"charge_before": 0, "captures": "electron", "zero_phonon_line_eV": 4.04, "relaxation_energy_eV": 1.31, "mean_phonon_energy_meV": 89, "huang_rhys_factor": null, "classical_barrier_to_nonradiative_capture_eV": 1.41, "emission_peak_if_radiative_eV": 2.72, "emission_width_at_300_K_eV": 0.83}}, "structure": {"cell": {"a": 9.132, "b": 9.396, "c": 7.411, "beta": 111.13}, "sites": [["Cs", "4e", 0, 0.1, 0.25], ["Sm", "4e", 0, 0.5951, 0.25], ["C", "8f", 0.2207, 0.3739, 0.2401], ["O", "8f", 0.0855, 0.3811, 0.0971], ["O", "8f", 0.1779, 0.2202, 0.753], ["O", "8f", 0.2438, 0.4671, 0.3742]], "relaxed_in": "r²SCAN", "starting_structure": "a calculated one from the Alexandria database"}, "ground_state": {"method": "r²SCAN", "program": "our DFT code", "energy_above_hull_meV_per_atom": 13, "magnetic_order_without_4f_moments": "none"}, "notes_on_the_results": {"notes": ["The formation energies and levels are from single points in our DFT code with r²SCAN, at the same k-point, on the structures that VASP relaxed: the perfect cell's and the defect's at charges of +1, 0 and −1, and also as the trapped hole distorts it. The elements' energies are our DFT code's too, as the chemical potentials are. The structures, the spins, the orbitals that decide which states count and the relaxation that follows a capture are VASP's. So are r²SCAN's own gap and band edges above, and the energy by which the perfect crystal traps a carrier, which therefore compares only roughly with the energies here. Our DFT code holds the 4f electrons of Sm in the core too, with an f projector that was set by agreement with VASP.", "At the level (0/−1) the hole is localised on a pair of O that were 2.24 Å apart. Its energy is taken from the orbital that it empties, in the distorted cell with that orbital filled, since r²SCAN would spread it out, and moves with the valence-band top from r²SCAN to HSE06. It isn't known whether the defect can turn positive, since no starting structure put a second hole into the first one's distortion.", "At a charge of −1, it has 6 O at 2.12 to 2.21 Å, where Sm had 8 O at 2.37 to 2.56 Å (of which 2 O are now 3.43 Å away), and lies 0.3 Å off the site. At a charge of 0 the defect has the localised hole. It is shared by two O, which close from 2.24 to 2.10 Å and hold 46% and 42% of its orbital. Farther out, one Cs at 5.15 Å moves most, by 0.28 Å.", "At a charge of 0 the defect can capture an electron from the conduction-band bottom, which frees 4.04 eV. The atoms then move, by 5.1 amu^½ Å in mass-weighted distance, and give 1.31 eV to phonons, so the emission peaks at 2.72 eV. Of that relaxation, 0.38 eV is the correction for the cell's size, mostly for the ions' polarisation beyond it. The motion and its forces are only those within the cell. By the forces that set off that motion, the phonons' mean energy is 89 meV, and so the Huang–Rhys factor is 15. That makes the band 0.81 eV wide at half its height in the cold, and 0.83 eV at 300 K. The two states' parabolas cross 1.4 eV up, which is the classical barrier to capture without light. Any error in HSE06's gap passes into these energies. Stiff modes rule the phonons' mean energy, and far softer ones the atoms' motion, so that Huang–Rhys factor can't be trusted. The electron is taken from its band's edge, though by this method it first traps itself in this crystal, by 0.79 eV, which would lower the zero-phonon line by as much. In our tests in GaN, this method's emission peaks were 0.15 to 0.9 eV too low.", "These further numbers aren't settled. A state at a charge of +1 isn't counted, since this method can't put a further, loosely held hole on the same footing as the trapped first one. If it is counted, then by r²SCAN's own states, at +1, 0 and −1, without the trapped one, (+1/0) lies 0.77 eV above the valence-band top.", "By this method a hole also traps itself in the perfect crystal, by 0.92 eV, so no more than the rest of its depth binds it to the defect.", "O₂ is taken as no richer than at 1000 K and 1 bar, and all else is at 0 K. With the Fermi level less than 2.72 eV below the conduction-band bottom its energy is below zero, so it would form until it had pushed the Fermi level back.", "Only the nearest neighbours are listed, so longer bonds may be left out. HSE06 often makes so wide a gap too narrow, by a few tenths of an eV or, in the widest, by over 2 eV, so levels may lie further from one edge or both than is given, and one just inside the true gap may be missed. The edges' error also passes into the formation energies of charged states, and of those with a shallow or localised carrier.", "The remaining notes are on the crystal's structure and ground state.", "The crystal lies 13 meV per atom above another structure of this formula, one built by analogy with a form of CsPrC₂O₆, in space group P-1."]}, "run_times": {"this_property": ["Our DFT code, r²SCAN single point (20 atoms, 36 k-points): 16 s on 4 vCPUs (Intel Xeon).", "Our DFT code, HSE06 single point with band energies (20 atoms, 18 k-points, bands at 1 k-point): 37 s on 16 vCPUs (AMD EPYC).", "Our DFT code, r²SCAN single point with band energies (20 atoms, 63 k-points, bands at 4 k-points): 33 s on 4 vCPUs (Intel Xeon).", "Our DFT code, r²SCAN DFPT Γ-point phonons, permittivity and Born charges with their ground state (20 atoms, 36 k-points): 3.6 min on 16 vCPUs (AMD EPYC).", "pydefect, finite-size charge corrections, 18 runs: 2 to 6 s each on 4 vCPUs, summing to 58 s.", "Our DFT code, r²SCAN single point, 5 runs (80 atoms, 1 k-point): from 19 s (charged cell) to 43 s (spin-polarised, charged cell) on 16 vCPUs (Intel Xeon), summing to 2.5 min.", "Our DFT code, r²SCAN single point with band energies (20 atoms, 63 k-points, bands at 14 k-points): 13 s on 16 vCPUs (Intel Xeon).", "Its runs, timed or not, include those on the perfect crystal, and any on an element, but not those behind its hull of competing phases."]}}